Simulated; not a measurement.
{"formula": "Sr3Fe3N5", "space_group": "P-1", "property": "magnetic ground state among collinear orders", "method": {"name": "r²SCAN", "program": "dft", "known_error": "On insulators without a U in our tests, it told rightly whether a magnet has a net moment or is an antiferromagnet in 124 of 135, missed measured ordered moments by 0.4 μB on average, and gave an order to 9 of 22 that really have none. Its competing phases and elements may have used one too. Put on one zero, their energies agreed within 0.13 meV per atom in nine of ten, but about one magnetic run in fifty ended in another state."}, "notes": ["The moments are spins alone, and a site's is that within a sphere whose radius is about 0.4 of its atom's shortest bond.", "A label such as Fe1 counts that element's sites, in the structure's order."], "caution": "Some of these results are doubtful; see the notes after them.", "values": {"magnetic_order": "antiferromagnetic", "kind_of_order_is_decided_in_this_method": true, "net_moment_μB_per_formula_unit": 0.0, "site_moments_μB": {"Fe1": [2.89, -2.89], "Fe2": [3.04, -3.04], "Fe3": [2.98, -2.98], "N1": [0.07, -0.07], "N5": [0.05, -0.05]}, "list_of_orders": [{"order": "the ground state's order (spins opposed in all of the Fe1–Fe1 pairs at 2.46 Å, all of the Fe3–Fe3 pairs at 2.49 Å, none of the Fe1–Fe2 pairs at 3.47 Å, all of the Fe1–Fe3 pairs at 3.49 Å, all of the Fe2–Fe3 pairs at 3.55 Å and all of the Fe1–Fe2 pairs at 3.91 Å)", "energy_meV_per_magnetic_atom": -594}, {"order": "spins opposed in all of the Fe1–Fe1 pairs at 2.46 Å, all of the Fe3–Fe3 pairs at 2.49 Å, all of the Fe1–Fe2 pairs at 3.47 Å, all of the Fe1–Fe3 pairs at 3.49 Å, all of the Fe2–Fe3 pairs at 3.55 Å and none of the Fe1–Fe2 pairs at 3.91 Å", "energy_meV_per_magnetic_atom": -571}, {"order": "spins opposed in all of the Fe1–Fe1 pairs at 2.46 Å, all of the Fe3–Fe3 pairs at 2.49 Å, none of the Fe1–Fe2 pairs at 3.47 Å, none of the Fe1–Fe3 pairs at 3.49 Å, all of the Fe2–Fe3 pairs at 3.55 Å and all of the Fe1–Fe2 pairs at 3.91 Å", "energy_meV_per_magnetic_atom": -563}, {"order": "parallel spins", "energy_meV_per_magnetic_atom": 0}]}, "structure": {"cell": {"a": 5.724, "b": 7.235, "c": 8.735, "alpha": 108.83, "beta": 104.74, "gamma": 94.99}, "sites": [["Sr", "2i", 0.1593, 0.179, 0.2074], ["Sr", "2i", 0.1667, 0.3665, 0.8774], ["Sr", "2i", 0.3041, 0.9153, 0.6092], ["Fe", "2i", 0.1887, 0.4586, 0.575], ["Fe", "2i", 0.4077, 0.6237, 0.2972], ["Fe", "2i", 0.411, 0.8269, 0.9779], ["N", "2i", 0.1273, 0.5598, 0.3819], ["N", "2i", 0.2584, 0.0301, 0.9119], ["N", "2i", 0.3042, 0.2124, 0.521], ["N", "2i", 0.2997, 0.7251, 0.1246], ["N", "2i", 0.4342, 0.6136, 0.7778]], "relaxed_in": "r²SCAN", "starting_structure": "a calculated one from the Materials Project"}, "ground_state": {"method": "r²SCAN", "program": "dft", "energy_above_hull_meV_per_atom": 0}, "notes_on_the_results": {"notes": ["By their coarse meshes of k-points, the list's energies can be several meV off.", "Spins are opposed in all of the Fe1–Fe1 pairs at 2.46 Å and in all of the Fe3–Fe3 pairs at 2.49 Å. The spins form alternating (1 −2 0) layers, 1.4 to 1.8 Å apart. The pairs that N bridges at over 140° are Fe–N–Fe at 3.55 Å (142°) and 3.91 Å (163°), all opposed; and Fe–N–Fe at 3.78 Å (144°), all parallel.", "This is the lowest state found from 66 collinear starts. The list's distances and energies, per Fe, are from rougher runs with fewer k-points, on one structure close to the final one. With the two compared states relaxed and with the full k-points, this state lies 544 meV per Fe below parallel spins. The list leaves out further states, from −538 up. In the list, the state at 0 is a metal.", "Without a U, the gap in r²SCAN of a compound with moments on an open d shell can be several times too narrow."]}}